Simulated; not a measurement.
{"formula": "CeAl", "space_group": "Cmcm", "property": "orbital make-up of the electronic states", "method": {"name": "r²SCAN, with Löwdin's projections of the states", "program": "our DFT code", "known_error": "In our tests on 61 crystals, our DFT code and VASP agreed within 0.05 eV on a centre and 1 point on a share nine times in ten, but another choice of orbitals often changes a share by 10 to 60% of itself, and typically moves a centre by 0.1 eV, or by 0.3 for an early metal's d and 0.7 for a metal's p."}, "notes": ["Our DFT code projects the states on free atoms' orbitals, made orthogonal by Löwdin's method, and our own script averages over energy, so counts and shares are approximate.", "A shell's centre is the mean energy of the middle 80% of its filled states, over all its element's atoms, and its marks are the means around their 10% and 90% points. Its count includes its share of the bonds, so a formally empty shell has one too.", "Energies are from the Fermi level, and states are counted down to −12 eV, or −17 for Ce 5d and Al 3p. A shell may have gaps between its marks, so its centre is a mean and needn't be a level. Weight in a distant band can pull a mark far out, and the centre too.", "Densities of states are of both spins, and are converged to about 5%, except beside narrow peaks and in dips. Those at the Fermi level are averaged over about 0.1 eV, so beside a steep edge they take in its tail.", "The rest of the states lies in shells that aren't named, such as most elements' outer s, or in no orbital, as between the atoms. Most metals' empty p shells aren't projected on, so their neighbours' counts and shares take in part of that weight.", "The d shell of Ce is wide enough to take in part of the neighbours' states, so its weight in the filled states and at the Fermi level can be too high.", "These states are calculated without spin–orbit coupling, which would split Ce 4f.", "The remaining notes are on the crystal's structure and ground state.", "r²SCAN leaves the 4f electron of trivalent Ce at the Fermi level, which can make an insulator a metal. A partly filled 4f shell has several states in r²SCAN, and a calculation can end in one that is up to 0.1 eV per atom above the lowest.", "r²SCAN can give a metal moments that are too large, or that the real one lacks, and can choose the wrong order."], "caution": "The crystal's structure or ground state is in some doubt; see the notes after the results.", "values": {"filled_shells": {"Ce 5d": {"electrons_per_atom": 2.3, "centre_eV": -1.64, "lower_mark_eV": -4.6, "upper_mark_eV": -0.4}, "Ce 4f": {"electrons_per_atom": 1.1, "centre_eV": -0.36, "lower_mark_eV": -1.1, "upper_mark_eV": -0.1}, "Al 3p": {"electrons_per_atom": 2.1, "centre_eV": -2.08, "lower_mark_eV": -5.3, "upper_mark_eV": -0.6}}, "states_at_the_fermi_level_per_eV_per_atom": 0.86, "mean_states_per_eV_per_atom_in_ranges_from_the_fermi_level": {"−1.5 to 0 eV": 1.06, "−0.3 to 0 eV": 1.3, "0 to 0.3 eV": 0.99, "0 to 1.5 eV": 3.07}, "shares_at_the_fermi_level_percent": {"Ce 4f": 50, "Ce 5d": 32, "Al 3p": 12, "the rest": 6}, "states_at_the_fermi_level_per_eV_per_atom_of_its_element": {"Ce 5d": 0.55, "Ce 4f": 0.87, "Al 3p": 0.21}}, "structure": {"cell": {"a": 9.305, "b": 7.648, "c": 5.626}, "sites": [["Ce", "8g", 0.1803, 0.3348, 0.25], ["Al", "4a", 0, 0, 0], ["Al", "4c", 0, 0.6924, 0.25]], "relaxed_in": "r²SCAN", "starting_structure": "a calculated one from the Materials Project"}, "ground_state": {"method": "r²SCAN", "program": "our DFT code", "energy_above_hull_meV_per_atom": 13, "magnetic_order": "ferromagnetic", "kind_of_order_is_decided_in_this_method": false}, "notes_on_the_results": {"notes": ["Within 1.5 eV of the Fermi level the density of states, per eV and atom and averaged over about 0.1 eV, is highest (5.51) at +1.40 eV. Within 1.5 eV of the Fermi level it is lowest (0.71) at −1.25 eV.", "The remaining notes are on the crystal's structure and ground state.", "A distortion to a lower symmetry shifts atoms by up to 0.01 Å, which is averaged out in the structure that is given."]}, "run_times": {"this_property": ["Our DFT code, r²SCAN single point with density of states, with its SCF unconverged (32 atoms, 80 k-points, 576-point k-mesh for the density of states, spin-polarised): 9.8 min on 16 vCPUs (AMD EPYC).", "Our DFT code, r²SCAN single point with density of states (32 atoms, 80 k-points, 576-point k-mesh for the density of states, spin-polarised): 37 min on 32 vCPUs (AMD EPYC).", "Together these used 23 vCPU-hours."]}}